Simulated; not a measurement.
{"formula": "TlPdPS4", "space_group": "I4/mcm", "property": "relaxed structure and formation energy", "method": {"name": "r²SCAN+rVV10", "program": "our DFT code"}, "notes": ["A learned potential took the relaxation's first steps, and DFT finished it. No distortion of lower symmetry was looked for, except any that an order of spins or orbitals brings, so the crystal may be unstable against one.", "The values with spin–orbit coupling rest on a further run, with no atom moved. All the others leave it out. In our tests on six compounds, our DFT code and VASP differed by 0.01 eV per atom on average in the coupling's effect on the formation energy.", "The hull is built from a list of measured and predicted phases of these elements, in the same method. Most of those were relaxed by a learned potential and then loosely by DFT, which in a few left the potential's cell as it was.", "In our tests the cohesive energies of 22 transition metals missed by 0.4 eV per atom on average, and a compound carries its elements' errors in proportion.", "Without spin–orbit coupling, which lowers free atoms of Tl, Pb, Bi and Po, the cohesive energy is too high.", "Our list of phases has no other structure of this formula, so none was compared.", "The gap in r²SCAN+rVV10 is typically 20 to 30% too narrow, by our tests."], "structure": {"cell": {"a": 7.792, "c": 12.306}, "sites": [["Tl", "4a", 0, 0, 0.25], ["Pd", "4d", 0, 0.5, 0], ["P", "4b", 0, 0.5, 0.25], ["S", "16l", 0.1413, 0.6413, 0.141]], "relaxed_in": "r²SCAN+rVV10", "before_relaxation": {"source": "a calculated one, made by putting other elements into a structure from the Materials Project or the Crystallography Open Database and relaxing it with the learned potential PET-OMat", "space_group": "I4/mcm", "cell": {"a": 8.107, "c": 12.426}, "sites": [["Tl", "4a", 0, 0, 0.25], ["Pd", "4d", 0, 0.5, 0], ["P", "4b", 0, 0.5, 0.25], ["S", "16l", 0.1358, 0.6358, 0.1416]]}}, "values": {"formation_energy_eV_per_atom": -0.431, "energy_above_hull_meV_per_atom": 11, "cohesive_energy_eV_per_atom": 3.67, "band_gap_eV": 1.25, "gap_is_direct": false, "least_direct_gap_eV": 1.63, "density_g_per_cm3": 4.18, "volume_Å3_per_atom": 26.68, "magnetic_order": "none", "formation_energy_with_spin_orbit_eV_per_atom": -0.407, "band_gap_with_spin_orbit_eV": 1.21, "least_direct_gap_with_spin_orbit_eV": 1.63, "dimensions_of_bonding": 3, "is_polar": false, "nearest_neighbours_Å": {"P–S": 2.05, "Pd–S": 2.33, "Tl–S": 3.29}, "neighbours": {"Tl": "8 S at 3.29 Å", "Pd": "4 S at 2.33 Å [PdS₄ square, angles 84 to 96°]", "P": "4 S at 2.05 Å", "S": "1 P at 2.05 Å, 1 Pd at 2.33 Å (P–S–Pd 89°) and 2 Tl at 3.29 Å"}, "lowest_mixture_of_other_formulas": [{"formula": "Tl2PdP2S6", "space_group": "Pnma", "share_of_atoms": 0.786, "formation_energy_eV_per_atom": -0.469, "structure_is_by_analogy": true}, {"formula": "PdS2", "space_group": "Pbca", "share_of_atoms": 0.214, "formation_energy_eV_per_atom": -0.343, "structure_is_from": "the Materials Project"}], "energy_above_that_mixture_meV_per_atom": 11}, "notes_on_the_results": {"notes": ["Through its 8 S, Tl shares edges with 4 Tl and 4 P, and corners with 8 Pd. Through its 4 S, Pd shares edges with 2 P, and corners with 8 Tl. Through its 4 S, P shares edges with 4 Tl and 2 Pd.", "The formation energy is relative to hcp Tl, fcc Pd (ferromagnetic in r²SCAN+rVV10, unlike the real metal; the moments lower that metal by about 10 meV per Pd atom), black P (measured enthalpies usually start from red P or else from white P, which lies higher) and orthorhombic S₈.", "The relaxed crystal is itself among the listed phases, one from OQMD.", "No moments survive from a start with parallel spins.", "The band gap is indirect, from the zone-boundary point k = (0, 0, 1) to Γ. The least direct gap lies at the zone-boundary point k = (0.5, 0.5, 0). Here k is in the reciprocal axes of the conventional cell."], "on_the_method": {"known_error": "On compounds with a large volume per atom in our tests, it missed measured formation enthalpies by 0.06 eV per atom and volumes by 1.7% on average. Its competing phases and elements may have used any of our builds. Put on one zero, their energies agreed within 0.13 meV per atom in nine of ten, but about one magnetic run in fifty ended in another state."}}, "run_times": {"relaxation_and_ground_state": ["Our DFT code, r²SCAN+rVV10 single point, 2 runs (14 atoms): 8 s (16 k-points) and 15 s (3×3×3 k-mesh, spin-polarised) on 4 vCPUs (Intel Xeon).", "Our DFT code, r²SCAN+rVV10 relaxation (14 atoms, 3×3×3 k-mesh, 7 steps): 21 s on 4 vCPUs (Intel Xeon).", "Our DFT code, r²SCAN+rVV10 relaxation (14 atoms, 5×5×5 k-mesh, 2 steps): 7 s on 16 vCPUs (Intel Xeon).", "Our DFT code, r²SCAN+rVV10 single point with band energies (14 atoms, 3×3×3 k-mesh, bands at 29 k-points): 7 s on 16 vCPUs (Intel Xeon).", "Our DFT code, r²SCAN+rVV10 single point with band energies (14 atoms, 3×3×3 k-mesh, bands at 11 k-points): 12 s on 4 vCPUs (Intel Xeon).", "Our DFT code, r²SCAN+rVV10+SOC single point with band energies (14 atoms, 16 k-points, bands at 7 k-points): 11 s on 16 vCPUs (Intel Xeon).", "Together these used 10 vCPU-minutes."]}}